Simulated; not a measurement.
{"formula": "Y2Cu3InGa4", "space_group": "P-4m2", "property": "orbital make-up of the electronic states", "method": {"name": "r²SCAN, with Löwdin's projections of the states", "program": "our DFT code", "known_error": "In our tests on 61 crystals, our DFT code and VASP agreed within 0.05 eV on a centre and 1 point on a share nine times in ten, but another choice of orbitals often changes a share by 10 to 60% of itself, and typically moves a centre by 0.1 eV, or by 0.3 for an early metal's d and 0.7 for a metal's p."}, "notes": ["Our DFT code projects the states on free atoms' orbitals, made orthogonal by Löwdin's method, and our own script averages over energy, so counts and shares are approximate.", "A shell's centre is the mean energy of the middle 80% of its filled states, over all its element's atoms, and its marks are the means around their 10% and 90% points. Its count includes its share of the bonds, so a formally empty shell has one too.", "Energies are from the Fermi level, and states are counted down to −12 eV, or −17 for Y 4d, In 5s, In 5p, Ga 4s and Ga 4p. A shell may have gaps between its marks, so its centre is a mean and needn't be a level. Weight in a distant band can pull a mark far out, and the centre too.", "Densities of states are of both spins, and are converged to about 5%, except beside narrow peaks and in dips. Those at the Fermi level are averaged over about 0.1 eV, so beside a steep edge they take in its tail.", "The rest of the states lies in shells that aren't named, such as most elements' outer s, or in no orbital, as between the atoms. Most metals' empty p shells aren't projected on, so their neighbours' counts and shares take in part of that weight.", "The d shell of Y is wide enough to take in part of the neighbours' states, so its weight in the filled states and at the Fermi level can be too high.", "These states are calculated without spin–orbit coupling, which would split In 5p."], "structure": {"cell": {"a": 4.109, "c": 10.603}, "sites": [["Y", "2g", 0, 0.5, 0.2645], ["Cu", "1a", 0, 0, 0], ["Cu", "2g", 0, 0.5, 0.6255], ["In", "1b", 0.5, 0.5, 0], ["Ga", "1c", 0.5, 0.5, 0.5], ["Ga", "1d", 0, 0, 0.5], ["Ga", "2g", 0, 0.5, 0.8446]], "relaxed_in": "r²SCAN", "starting_structure": "a calculated one from the Alexandria database"}, "values": {"filled_shells": {"Y 4d": {"electrons_per_atom": 2.1, "centre_eV": -2.3, "lower_mark_eV": -6.7, "upper_mark_eV": -0.3}, "Cu 3d": {"electrons_per_atom": 9.7, "centre_eV": -3.45, "lower_mark_eV": -4.2, "upper_mark_eV": -2.5}, "In 5s": {"electrons_per_atom": 0.9, "centre_eV": -6.75, "lower_mark_eV": -9.7, "upper_mark_eV": -2.3}, "In 5p": {"electrons_per_atom": 2.3, "centre_eV": -3.83, "lower_mark_eV": -7.9, "upper_mark_eV": -0.8}, "Ga 4s": {"electrons_per_atom": 1.1, "centre_eV": -6.75, "lower_mark_eV": -9.5, "upper_mark_eV": -2.2}, "Ga 4p": {"electrons_per_atom": 2.5, "centre_eV": -2.97, "lower_mark_eV": -7.1, "upper_mark_eV": -0.6}}, "states_at_the_fermi_level_per_eV_per_atom": 0.32, "mean_states_per_eV_per_atom_in_ranges_from_the_fermi_level": {"−1.5 to 0 eV": 0.48, "−0.3 to 0 eV": 0.37, "0 to 0.3 eV": 0.3, "0 to 1.5 eV": 0.26}, "shares_at_the_fermi_level_percent": {"Y 4d": 38, "Ga 4p": 36, "Cu 3d": 10, "In 5p": 5, "Ga 4s": 4, "the rest": 7}, "states_at_the_fermi_level_per_eV_per_atom_of_its_element": {"Y 4d": 0.6, "Cu 3d": 0.11, "In 5s": 0.014, "In 5p": 0.17, "Ga 4s": 0.034, "Ga 4p": 0.28}}, "ground_state": {"method": "r²SCAN", "program": "our DFT code", "energy_above_hull_meV_per_atom": 22, "magnetic_order": "none"}, "notes_on_the_results": {"notes": ["Within 1.5 eV of the Fermi level the density of states, per eV and atom and averaged over about 0.1 eV, is highest (0.57) at −1.40 eV. Within 1.5 eV of the Fermi level it is lowest (0.11) at the upper end of that range."]}, "run_times": {"this_property": ["Our DFT code, r²SCAN single point with density of states (10 atoms, 324 k-points, 1,792-point k-mesh for the density of states): 39 s on 16 vCPUs (AMD EPYC)."]}}